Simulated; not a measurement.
{"formula": "LaNb2Ga4", "space_group": "I4/mmm", "property": "Bader charges", "method": {"name": "r²SCAN, with Bader's analysis of the density", "program": "our DFT code", "known_error": "In our tests on over 100 crystals, our DFT code's and VASP's mean charges of an element differed by 0.01 e in the median, and by about 0.3 e at most, in perchlorates, where our DFT code's match a calculation with all the electrons."}, "notes": ["A Bader charge is not an oxidation state: in a salt it's usually smaller, and in an alloy it also counts how the atoms share the space.", "Our own script averages the atoms' charges, and gives any maximum of the density on a bond between two like atoms of a non-metal or metalloid to those atoms.", "Electrons between the atoms, as in an electride, count as an atom's unless the density has a maximum there."], "values": {"mean_charges_e": {"La": 1.36, "Nb": 0.56, "Ga": -0.62}, "mean_basin_volumes_Å3": {"La": 21.1, "Nb": 17.7, "Ga": 19.0}}, "structure": {"cell": {"a": 6.877, "c": 5.603}, "sites": [["La", "2a", 0, 0, 0], ["Nb", "4d", 0, 0.5, 0.25], ["Ga", "8h", 0.3078, 0.3078, 0]], "relaxed_in": "r²SCAN", "starting_structure": "a calculated one from the Alexandria database"}, "ground_state": {"method": "r²SCAN", "program": "our DFT code", "energy_above_hull_meV_per_atom": 115, "magnetic_order": "none"}, "run_times": {"this_property": ["Our DFT code, r²SCAN single point with Bader charges (7 atoms, 9×9×9 k-mesh): 21 s on 4 vCPUs (AMD EPYC)."]}}